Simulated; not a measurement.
{"material": "amorphous Zr₀.₆Tm₀.₄O₁.₈ on InP", "family": "amorphous insulators on silicon, germanium and other cubic channels", "design": {"channel": "InP", "host": "Zr", "guest": "Tm", "share": 0.4, "nitrogen": 0}, "what": "one cell of amorphous Zr₀.₆Tm₀.₄O₁.₈", "formula": "Tm14Zr21O63", "method": "Quenched from the melt with the learned potential PET-MAD, which also gave the vibrations, and relaxed with its cell in r²SCAN (our DFT code). The gap with vibrations is from one snapshot, so its difference from the gap at rest is noisy. A gap is at Γ. It passes over one filled level for every 20 anions, and up to as many empty ones that are spread over fewer than ten atoms. The optical permittivity is from r²SCAN in VASP.", "check_against_measurements": {"summary": "This method failed its check, against internal photoemission from one group on 12 channels and photoemission from seven groups on silicon. Between channels, a change in the insulator's conduction edge over the channel's valence edge was 0.68 eV off (root mean square), where 0.5 was allowed and predicting no change gives 0.70. A change of insulator was 0.69 eV off for electrons, against 0.64, and 0.87 for holes, against 0.92. Without silica, both were about twice as far off as predicting no change. Against internal photoemission, the conduction edges of insulators other than silica lay 0.5 eV too low on silicon, on average, and 0.5 eV too high on germanium. Barriers for holes were 0.7 eV too high on average, and Al₂O₃'s and HfO₂'s on silicon 0.9 to 2.3 eV too high. Nine of the alloy channels weren't compared, SiGe among them. The channel's gap, which the barrier for electrons subtracts, is unchecked, as are the density, the permittivity and the bonds.", "properties": {}}, "known_limit": "Where our DFT code holds a lanthanide's 4f shell in the core, it uses pslibrary's PAW files with an added f projector. That projector was set by agreement with VASP, so a repeat in VASP isn't wholly independent.", "caveats": ["The learned potential treated Tm as Lu. DFT has Tm with its 4f shell in the core, so the edges leave out any 4f levels.", "By our own rule, a cell is partly crystallised if its cations' strongest Bragg peak is over half a perfect crystal's. Glassy ones have 0.15 to 0.4 of it, and some lie between.", "The hybrid's gaps of these glasses can miss those of real films by about 2 eV either way. Silica's is 9.9 eV against a measured 8.9 (Afanas'ev and Stesmans, 2000)."], "quench_ps": 14.7, "partly_crystallised": false, "density_g_cm3": 6.496, "optical_permittivity_zz": 4.164, "gap_ev": {"r2scan": 4.353, "hse06": 5.427, "dielectric_dependent_pbe0": 6.102, "dielectric_dependent_pbe0_with_vibrations": 5.805}, "cations": {"Tm": {"anions_around": 6.714, "median_bond_angstrom": 2.244}, "Zr": {"anions_around": 6.19, "median_bond_angstrom": 2.116}}, "largest_force_left_ev_angstrom": 0.02, "structure_from_learned_potential": {"lattice_angstrom": [[11.07, 0.0, 0.0], [0.0, 11.07, 0.0], [0.0, 0.0, 11.07]], "sites_fractional": [["Tm", 0.7972, 0.177, 0.7387], ["O", 0.219, 0.9325, 0.1934], ["O", 0.2103, 0.5097, 0.3643], ["O", 0.0402, 0.1271, 0.4096], ["Tm", 0.6758, 0.5892, 0.7981], ["Zr", 0.3509, 0.1831, 0.424], ["Zr", 0.8713, 0.0563, 0.41], ["Zr", 0.1601, 0.6095, 0.0653], ["O", 0.9961, 0.3855, 0.4319], ["O", 0.2347, 0.2303, 0.2902], ["O", 0.5489, 0.5284, 0.6647], ["Zr", 0.8192, 0.7463, 0.5756], ["O", 0.6982, 0.7739, 0.7294], ["O", 0.0587, 0.0064, 0.0311], ["O", 0.4066, 0.0503, 0.3176], ["Zr", 0.4984, 0.6444, 0.5256], ["Zr", 0.2845, 0.1507, 0.7043], ["O", 0.1099, 0.3101, 0.9482], ["Tm", 0.963, 0.5364, 0.7607], ["Zr", 0.3716, 0.8452, 0.2602], ["O", 0.7989, 0.5636, 0.6527], ["O", 0.9394, 0.0124, 0.7975], ["O", 0.3336, 0.7044, 0.1258], ["O", 0.4608, 0.3003, 0.0404], ["Zr", 0.839, 0.4659, 0.5015], ["Tm", 0.9377, 0.3963, 0.0155], ["O", 0.2211, 0.2945, 0.5434], ["O", 0.6794, 0.3614, 0.4911], ["Zr", 0.8212, 0.1466, 0.1288], ["Tm", 0.1034, 0.3684, 0.2695], ["Tm", 0.9412, 0.6286, 0.2837], ["O", 0.5551, 0.4933, 0.205], ["O", 0.3918, 0.997, 0.7279], ["O", 0.3425, 0.29, 0.8032], ["Tm", 0.2589, 0.9472, 0.0062], ["Tm", 0.6683, 0.347, 0.2821], ["O", 0.0983, 0.1939, 0.7211], ["Zr", 0.3939, 0.47, 0.2835], ["O", 0.4487, 0.6401, 0.3486], ["O", 0.438, 0.7358, 0.8383], ["Tm", 0.6179, 0.9162, 0.1056], ["O", 0.9177, 0.3642, 0.6521], ["O", 0.5547, 0.8452, 0.2752], ["O", 0.064, 0.7323, 0.1679], ["O", 0.14, 0.5197, 0.6849], ["Zr", 0.4605, 0.649, 0.9952], ["Zr", 0.3061, 0.8809, 0.5746], ["O", 0.6442, 0.2971, 0.7648], ["O", 0.2615, 0.4449, 0.145], ["O", 0.7983, 0.9768, 0.0465], ["O", 0.2754, 0.1519, 0.05], ["O", 0.6192, 0.1249, 0.1156], ["Zr", 0.4384, 0.1467, 0.1513], ["O", 0.6009, 0.9022, 0.9166], ["Zr", 0.2945, 0.3423, 0.9703], ["Tm", 0.6336, 0.3443, 0.9597], ["O", 0.3262, 0.6368, 0.5988], ["O", 0.1799, 0.773, 0.9293], ["O", 0.99, 0.2374, 0.1554], ["O", 0.9305, 0.0057, 0.2358], ["O", 0.2816, 0.8239, 0.4125], ["O", 0.431, 0.9627, 0.0933], ["O", 0.8687, 0.1512, 0.565], ["O", 0.2616, 0.0559, 0.5365], ["O", 0.0195, 0.501, 0.1607], ["Zr", 0.0514, 0.1414, 0.901], ["O", 0.8399, 0.8961, 0.4811], ["Tm", 0.1145, 0.088, 0.2208], ["Tm", 0.2585, 0.6513, 0.781], ["O", 0.4703, 0.2865, 0.3001], ["Tm", 0.6418, 0.6676, 0.2655], ["O", 0.9295, 0.632, 0.4744], ["Zr", 0.9425, 0.8598, 0.1131], ["O", 0.7608, 0.3282, 0.1076], ["O", 0.9502, 0.7471, 0.7137], ["O", 0.5578, 0.511, 0.9288], ["Zr", 0.0577, 0.8629, 0.8127], ["O", 0.4195, 0.4432, 0.4823], ["O", 0.4452, 0.2072, 0.5856], ["Zr", 0.0322, 0.2475, 0.5578], ["O", 0.8207, 0.7562, 0.21], ["O", 0.8725, 0.2074, 0.9277], ["O", 0.483, 0.8205, 0.5857], ["O", 0.6736, 0.6728, 0.4714], ["O", 0.6835, 0.0238, 0.731], ["O", 0.7679, 0.1707, 0.3072], ["O", 0.3022, 0.536, 0.9367], ["Tm", 0.786, 0.9059, 0.8594], ["O", 0.7888, 0.502, 0.3167], ["O", 0.9292, 0.8025, 0.9422], ["Zr", 0.5436, 0.9021, 0.7497], ["O", 0.6029, 0.7174, 0.0763], ["O", 0.1847, 0.8137, 0.6874], ["Zr", 0.5505, 0.3509, 0.6165], ["O", 0.0526, 0.5535, 0.9327], ["O", 0.1864, 0.0225, 0.834], ["Zr", 0.2393, 0.4839, 0.537], ["O", 0.8111, 0.4774, 0.8892]]}, "structure_after_r2scan": {"lattice_angstrom": [[11.125, -0.113, -0.068], [-0.113, 10.831, 0.152], [-0.068, 0.152, 11.224]], "sites_fractional": [["Tm", 0.8022, 0.1883, 0.7328], ["O", 0.2215, 0.9277, 0.1972], ["O", 0.2081, 0.5143, 0.3617], ["O", 0.0421, 0.1528, 0.3969], ["Tm", 0.6735, 0.5823, 0.7963], ["Zr", 0.3483, 0.1769, 0.4279], ["Zr", 0.8787, 0.0614, 0.4051], ["Zr", 0.1617, 0.6094, 0.0657], ["O", 0.9952, 0.4007, 0.4357], ["O", 0.2444, 0.2314, 0.2879], ["O", 0.5436, 0.5282, 0.6623], ["Zr", 0.8154, 0.7488, 0.5764], ["O", 0.6983, 0.7746, 0.7321], ["O", 0.0616, 0.0039, 0.0319], ["O", 0.4062, 0.0447, 0.3251], ["Zr", 0.4962, 0.6472, 0.5213], ["Zr", 0.2816, 0.1451, 0.7066], ["O", 0.1077, 0.3096, 0.9447], ["Tm", 0.9629, 0.5371, 0.7575], ["Zr", 0.3752, 0.8419, 0.2644], ["O", 0.7941, 0.5607, 0.6509], ["O", 0.9402, 0.0124, 0.7967], ["O", 0.3359, 0.7098, 0.1187], ["O", 0.4565, 0.3022, 0.0462], ["Zr", 0.834, 0.4679, 0.5024], ["Tm", 0.94, 0.3986, 0.0137], ["O", 0.2201, 0.2977, 0.539], ["O", 0.6771, 0.3549, 0.4902], ["Zr", 0.8245, 0.1488, 0.1282], ["Tm", 0.1005, 0.3608, 0.2781], ["Tm", 0.9506, 0.6232, 0.289], ["O", 0.5514, 0.497, 0.2066], ["O", 0.3872, 0.9892, 0.7254], ["O", 0.3386, 0.2787, 0.8134], ["Tm", 0.2588, 0.9386, 0.0116], ["Tm", 0.6678, 0.3457, 0.2796], ["O", 0.0982, 0.1944, 0.7195], ["Zr", 0.3911, 0.4693, 0.2846], ["O", 0.4455, 0.6456, 0.3448], ["O", 0.4431, 0.7278, 0.8392], ["Tm", 0.6133, 0.9233, 0.0996], ["O", 0.9127, 0.3604, 0.6517], ["O", 0.5594, 0.8481, 0.2706], ["O", 0.0656, 0.7322, 0.1636], ["O", 0.1401, 0.5162, 0.6818], ["Zr", 0.4663, 0.6418, 0.9978], ["Zr", 0.3045, 0.8722, 0.5753], ["O", 0.6438, 0.3016, 0.7633], ["O", 0.2597, 0.4449, 0.1482], ["O", 0.7975, 0.9778, 0.0477], ["O", 0.2696, 0.1518, 0.0622], ["O", 0.6179, 0.1365, 0.1134], ["Zr", 0.4333, 0.1493, 0.1596], ["O", 0.5971, 0.9123, 0.9126], ["Zr", 0.2907, 0.3388, 0.9738], ["Tm", 0.6308, 0.3275, 0.9628], ["O", 0.3261, 0.644, 0.6002], ["O", 0.1804, 0.7692, 0.9273], ["O", 0.9914, 0.2371, 0.1501], ["O", 0.9352, 0.0043, 0.2358], ["O", 0.2838, 0.8194, 0.4142], ["O", 0.4291, 0.9694, 0.0981], ["O", 0.8786, 0.1448, 0.5634], ["O", 0.2537, 0.0515, 0.5384], ["O", 0.0225, 0.4971, 0.1619], ["Zr", 0.0495, 0.1394, 0.8973], ["O", 0.8444, 0.8975, 0.4775], ["Tm", 0.1209, 0.0866, 0.2137], ["Tm", 0.2601, 0.647, 0.7837], ["O", 0.4735, 0.2865, 0.3078], ["Tm", 0.6465, 0.6694, 0.2649], ["O", 0.9246, 0.6382, 0.4773], ["Zr", 0.9408, 0.8578, 0.112], ["O", 0.7647, 0.334, 0.1064], ["O", 0.9472, 0.7446, 0.7143], ["O", 0.5632, 0.5035, 0.9336], ["Zr", 0.0564, 0.8591, 0.8129], ["O", 0.4166, 0.4494, 0.482], ["O", 0.438, 0.2068, 0.5897], ["Zr", 0.0332, 0.2532, 0.5578], ["O", 0.827, 0.7497, 0.213], ["O", 0.8702, 0.2063, 0.9256], ["O", 0.4851, 0.8243, 0.5829], ["O", 0.6709, 0.6733, 0.4713], ["O", 0.6854, 0.0293, 0.7262], ["O", 0.7713, 0.1709, 0.3035], ["O", 0.304, 0.5321, 0.9401], ["Tm", 0.7838, 0.9084, 0.8609], ["O", 0.787, 0.5035, 0.3199], ["O", 0.9266, 0.8021, 0.9427], ["Zr", 0.5445, 0.9049, 0.7454], ["O", 0.606, 0.7208, 0.0748], ["O", 0.1808, 0.811, 0.6904], ["Zr", 0.5498, 0.3502, 0.6138], ["O", 0.0567, 0.5542, 0.9294], ["O", 0.1869, 0.0217, 0.8393], ["Zr", 0.237, 0.4901, 0.5339], ["O", 0.8166, 0.4769, 0.8829]]}, "run_times": ["r²SCAN and HSE06 on the channel's crystal in our DFT code (8 atoms): 28 s on 16 vCPUs (AMD EPYC).", "melt, quench and vibrations of the glass with PET-MAD, 6 runs (98 atoms): 2,028 to 2,115 s each on 4 vCPUs (AMD EPYC).", "r²SCAN relaxation of the glass in our DFT code, 6 runs (98 atoms): 185 to 569 s each on 16 vCPUs (AMD EPYC, Intel Xeon).", "levels of the glass in our DFT code, once with HSE06 and twice with dielectric-dependent PBE0, 6 runs (98 atoms): 231 to 616 s each on 16 vCPUs (AMD EPYC, Intel Xeon).", "melt and quench of the insulator on the channel with PET-MAD, 10 runs (240 atoms): 1,136 to 1,668 s each on 16 vCPUs (AMD EPYC).", "r²SCAN relaxation of the stack in our DFT code, 10 runs (240 atoms): 244 to 1,246 s each on 16 vCPUs (AMD EPYC, Intel Xeon)."]}